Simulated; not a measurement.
{"formula": "K2NaIrF6", "space_group": "Fm-3m", "property": "spin–orbit splittings at the band edges", "method": {"name": "r²SCAN with spin–orbit coupling", "program": "dft", "known_error": "In our tests on 11 semiconductors with no atom heavier than tellurium, r²SCAN's split-off energies were typically 5% under the measured ones (in Carrier and Wei, arXiv:cond-mat/0403409), while its gaps are usually too narrow, and its spin splittings have had only one test against measurement (Sakano et al., arXiv:1205.3005)."}, "notes": ["The bands, and so the gap, were made self-consistent with spin–orbit coupling, with no atom moved.", "The crystal has an inversion, which with time reversal keeps every level twofold, so no band's spins are split.", "The remaining notes are on the crystal's structure and ground state.", "In our tests on compounds of Rh, Ir, Pd, Pt or Au with oxygen or a halogen, the gap in r²SCAN was typically 30 to 50% narrower than HSE06's, which may itself be too wide.", "With spin–orbit coupling a gap in r²SCAN is usually too narrow, so it needn't be nearer the real one than the gap without."], "structure": {"cell": {"a": 8.38}, "sites": [["K", "8c", 0.25, 0.25, 0.25], ["Na", "4a", 0, 0, 0], ["Ir", "4b", 0.5, 0.5, 0.5], ["F", "24e", 0.2605, 0, 0]], "relaxed_in": "r²SCAN", "starting_structure": "a calculated one from the Materials Project"}, "values": {"r²SCAN_gap_without_the_coupling_eV": 2.99, "r²SCAN_gap_with_the_coupling_eV": 2.69, "valence_top_at": "X", "conduction_bottom_at": "X", "valence_split_off_energy_eV": 0.75, "valence_spin_splitting_meV": 0, "valence_spin_splitting_coefficient_α_eV_Å": 0, "conduction_spin_splitting_meV": 0, "conduction_spin_splitting_coefficient_α_eV_Å": 0}, "ground_state": {"method": "r²SCAN", "program": "dft", "energy_above_hull_meV_per_atom": 0, "magnetic_order": "none"}, "notes_on_the_results": {"notes": ["Without the coupling, the valence edge at X has three levels within 222 meV. With it, the second pair of levels there lies 695 meV lower than the first, and the third 847 meV lower. That fits one threefold level which the crystal field has split, with a split-off energy of 751 meV, though the levels' orbitals weren't examined. The coupling has the reverse of its sign in p orbitals, so papers often give this energy a minus sign.", "Without the coupling, the conduction edge isn't a threefold level that lies clear of the other bands, so it gets no split-off energy."]}, "run_times": {"this_property": ["r²SCAN+SOC single point with band energies (10 atoms, 4×4×4 k-mesh, with a search for the band edges over many further k-points): 6 s on 16 vCPUs (AMD EPYC)."]}}